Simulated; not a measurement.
{"step": "Ni(CH2CHCH2)2* + H* → Ni(CH2CHCH2)* + CH3CHCH2*", "face": "NiSi₂(111)", "about": "Part of a network of reactions for the thermal atomic layer deposition of NiSi2 on itself. The slab was cut from the crystal at rev-vdW-DF2's lattice (a = 5.437 Å), and is 10.9 Å thick, with its lowest 50% of atoms held and Si outermost. In rev-vdW-DF2 it had the lowest surface energy of 18 endings of 9 low-index faces that aren't polar, each in its smallest cell, at chemical potentials midway between those of the film's equilibria with its two neighbouring solids. In rev-vdW-DF2's tests of this slab with Cl, CO and an adatom, a finer k-mesh than the energies' moved an energy of adsorption by up to 0.02 eV (2.5%), a wider cell (where the site was the same) by 0.009 eV (1.1%), and more held layers by 0.01 eV (1.2%), where the percentages are of those energies' mean size.", "method": "Plane-wave PAW DFT in our DFT code. rev-vdW-DF2 made the structures and vibrations, from starts that learned potentials proposed, and r²SCAN+rVV10, optB88-vdW and RPBE are single points on those structures. optB88-vdW is close kin to rev-vdW-DF2, so their agreement shows little, and RPBE has no dispersion, so it binds large fragments too weakly. A star marks what is adsorbed. Each fragment is alone in its cell on a clean face, where a film that grows is crowded and rough. Energies are electronic, with no zero-point energy unless they say so. The slab is Ni36Si72, with its lowest 54 atoms held, in a cell of 1.15 nm² by 27.5 Å, with a dipole correction. Its k-mesh is 2×2 shifted for structures and 3×3 shifted for energies, which are extrapolated from a Gaussian smearing of 0.2 eV. Each energy had a search for lower electronic states. rev-vdW-DF2's also tested for a magnet, and the other methods have spin only where it found one. Wavenumbers are with the slab held still, so by the reduced mass the stretch of a bond to one of its atoms is too low, by up to about half where that atom is much the lighter. Reactants and products are each at their lowest found, and apart, from runs that aren't among those timed here. For a metal complex that any cycle doses, a whole silane, H2, O2, O3 and N2O, that is only among the forms in which it lands from the gas. Atoms count as bonded within 1.22 times the sum of their covalent radii plus 0.1 Å, and hollows of different stacking aren't told apart.", "search": "The learned potential PET-MAD began 64 scans, and refined the lowest. Another learned potential climbed from 32 copies of the lowest tops. DFT tried 1 of the lowest paths, and a lower one may exist. Moves between sites and conformers are taken to be faster than the step. One calculator jumped between all these structures, which is the likely cause of any warning on its trajectory's energy.", "known_errors": ["Against 15 barriers of small molecules on Ru, Rh, Ir and NiAl, derived from measurements (three are those of functionals that match molecular beams, one of them RPBE), the mean absolute error was 0.41 eV (46% of the mean size) in rev-vdW-DF2, 0.50 (55%) in r²SCAN+rVV10, 0.35 (39%) in optB88-vdW and 0.16 (18%) in RPBE. On average rev-vdW-DF2 put the 7 from the gas 0.56 eV (77%) too low, the 5 splittings on the surface 0.29 eV (31%) too low and the 3 recombinations 0.28 eV (22%) too high. In rev-vdW-DF2, 29 differences between them of over 0.2 eV (0.87 on average) were 58% off, and 86% had the right sign. So rev-vdW-DF2 missed our pass mark (0.2 eV and 25%, with differences under 50% off and 85% right in sign). RPBE met it. Trends between faces are barely tested. No measured case had a halogen, a precursor or a large ligand, or was on Mo or a silicide.", "In all 26 whole reactions that were checked against tabulated enthalpies (of metal halides, carbonyls and RuO₄), all four methods put the way from the gaseous precursor to the film too far uphill, by a mean 1.6 to 1.9 eV a molecule (47% to 57% of the mean size). Their spread doesn't show this error, and how it's shared among the steps is unknown.", "A random 162 steps were searched again on PET-MAD alone, about three times as hard and from another seed. In rev-vdW-DF2 its top was over 0.1 eV lower (about 14% of a typical barrier) in 24, and that much higher in 11. Only 10 of the lower ones were converged saddles that lead to the products, and those were at most 0.5 eV lower.", "As a test of the program alone, VASP made r²SCAN+rVV10 single points on the same structures for 1099 steps of smaller fragments without spin. Its barriers differed from our DFT code's by a mean 0.004 eV (0.6% of their mean size), and by at most 0.03."], "outcome": "The top is a saddle that was converged on DFT's forces, with a negative curvature along its mode. DFT relaxations from its two sides gave the structures before and after it. Those could stop at 0.05 eV/Å, so either may be a shelf and no true minimum. It's the highest point of a path of several stages, not all of which DFT followed.", "top_above_the_reactants_eV": {"rev-vdW-DF2": 0.65, "r²SCAN+rVV10": 0.81, "optB88-vdW": 0.68, "RPBE": 0.54, "range": "0.27 eV, 40% of their mean size (0.16 eV without RPBE)"}, "reaction_energy_eV": {"rev-vdW-DF2": -0.73, "r²SCAN+rVV10": -0.71, "optB88-vdW": -0.62, "RPBE": -0.85, "range": "0.23 eV, 32% of their mean size (0.11 eV without RPBE)", "signs": "agree"}, "rates": {"about": "By transition-state theory, at kT/h over the highest in free energy of the top and the two sides, with no tunnelling, diffusion or count of equivalent paths. Where two fragments meet, a constant is per site, and is to be multiplied by both coverages. The adsorbate's atoms vibrate harmonically on a rigid slab, with imaginary modes and those under 50 cm⁻¹ raised to that, which understates the entropy of what is loosely bound.", "°C": [200, 300, 400], "forward": {"rev-vdW-DF2_zero_point_change_to_the_top_eV": 0.05, "rev-vdW-DF2_prefactor_over_the_top_at_300_°C_per_s": "5.2e+13", "log10_rate_constant_per_s": {"rev-vdW-DF2": [6.2, 7.5, 8.5], "r²SCAN+rVV10": [4.5, 6.2, 7.3], "optB88-vdW": [5.9, 7.3, 8.3], "RPBE": [7.4, 8.5, 9.3], "range": [2.9, 2.3, 2.0], "range_without_RPBE": [1.7, 1.3, 1.2]}}, "backward": {"rev-vdW-DF2_zero_point_change_to_the_top_eV": -0.07, "rev-vdW-DF2_prefactor_over_the_top_at_300_°C_per_s": "6.7e+13", "log10_rate_constant_per_s": {"rev-vdW-DF2": [-0.3, 2.3, 4.1], "r²SCAN+rVV10": [-1.7, 1.0, 3.0], "optB88-vdW": [0.6, 3.0, 4.7], "RPBE": [-0.3, 2.2, 4.0], "range": [2.3, 2.0, 1.7], "range_without_RPBE": [2.3, 2.0, 1.7]}}}, "in_rev-vdW-DF2": {"apart": {"Ni(CH2CHCH2)2*": "Ni to 1 Ni and 2 Si; C to 1 Si (×2)", "H*": "H to 1 Si", "Ni(CH2CHCH2)*": "Ni to 3 Ni and 4 Si; C to 1 Si", "CH3CHCH2*": "C to 1 Si (×2)"}, "along_the_path": {"before": {"eV_against_the_top_on_the_structures_mesh": -0.31, "parting_Ni1–C5_Å": 2.03, "forming_C2–H18_Å": 1.1, "bonded": "Ni to 1 Ni and 2 Si; C to 1 Si (×2)"}, "top": {"eV_against_the_top_on_the_structures_mesh": 0.0, "parting_Ni1–C5_Å": 2.75, "forming_C2–H18_Å": 1.1, "bonded": "Ni to 1 Ni and 2 Si; C to 1 Si (×2)"}, "after": {"eV_against_the_top_on_the_structures_mesh": -0.67, "parting_Ni1–C5_Å": 4.62, "forming_C2–H18_Å": 1.11, "bonded": "Ni to 3 Ni and 4 Si; C to 1 Si"}}, "at_the_top": {"bonds_to_the_slab_Å": {"Ni1–Si(s)": [2.25, 2.32], "Ni1–Ni(s)": [2.48], "C7–Si(s)": [2.04], "C10–Si(s)": [1.92]}, "own_bonds_Å": {"C2–C5": 1.49, "C5–C7": 1.43, "Ni1–C13": 2.13, "C10–C13": 1.5, "Ni1–C15": 2.03, "C13–C15": 1.39}, "bader_charge_e": -0.95, "bader_charges_e": {"Ni1": 0.06, "C2": 0.02, "C5": -0.06, "C7": -0.46, "C10": -0.61, "C13": -0.09, "C15": -0.13}, "work_function_eV": {"clean": 4.74, "with_it": 3.93}, "d_band_centre_of_the_bonded_atoms_when_clean_eV": -2.67, "largest_move_of_a_slab_atom_Å": 0.1, "wavenumbers_cm-1": "139i 52 72 79 99 112 130 158 168 187 214 224 304 336 393 405 411 544 591 691 712 753 873 878 892 904 955 962 969 1011 1095 1150 1161 1190 1232 1334 1356 1364 1383 1399 1417 1432 1489 2871 2917 2920 2953 2970 3020 3024 3037 3047 3098 3104", "structure_Å": "Ni1 0.00 0.00 1.31; C2 -1.04 -2.50 3.15; H3 -1.49 -2.99 4.04; H4 -0.93 -3.30 2.40; C5 -1.93 -1.41 2.68; H6 -1.74 -0.38 2.98; C7 -3.20 -1.70 2.08; H8 -3.60 -2.70 2.30; H9 -3.95 -0.91 2.19; C10 2.70 1.40 1.91; H11 2.52 2.43 2.26; H12 3.73 1.11 2.21; C13 1.70 0.45 2.51; H14 2.08 -0.55 2.74; C15 0.50 0.86 3.08; H16 0.25 1.93 3.10; H17 0.02 0.25 3.84; H18 -0.04 -2.15 3.43; Ni(s) -1.13 -0.71 -0.79; Si(s) 0.80 -1.80 0.08; Si(s) -1.16 1.50 0.08; Si(s) -3.04 -1.81 0.05; Si(s) 2.73 1.48 0.00"}}, "run_times": ["a search for a fragment's poses with the learned potential PET-MAD (125 atoms): 778 s on 16 vCPUs (AMD EPYC).", "a search for a step's saddles with the learned potential PET-MAD (126 atoms): 5,097 s on 16 vCPUs (AMD EPYC).", "rev-vdW-DF2 search for a saddle and its ends in our DFT code, with the learned potential PET-MAD choosing the steps (126 atoms): 820 s on 16 vCPUs (AMD EPYC).", "rev-vdW-DF2 relaxation of a slab in our DFT code (108 atoms): 33 s on 16 vCPUs (AMD EPYC).", "rev-vdW-DF2 single point on a slab in our DFT code, with a search for lower electronic states, 3 runs (108 to 126 atoms): 26 to 869 s each on 16 vCPUs (AMD EPYC).", "r²SCAN+rVV10 single point on a slab in our DFT code, with a search for lower electronic states, 2 runs (108 to 126 atoms): 128 to 162 s each on 16 vCPUs (AMD EPYC).", "optB88-vdW single point on a slab in our DFT code, with a search for lower electronic states, 2 runs (108 to 126 atoms): 47 to 67 s each on 16 vCPUs (AMD EPYC).", "RPBE single point on a slab in our DFT code, with a search for lower electronic states, 2 runs (108 to 126 atoms): 43 to 45 s each on 16 vCPUs (AMD EPYC).", "searches for saddles and their ends with a learned potential, and not DFT (126 atoms): 23 s on one shared H100.", "rev-vdW-DF2 force constants of an adsorbate by finite differences in our DFT code, 3 runs (126 atoms): 599 to 966 s each on 16 vCPUs (AMD EPYC, Intel Xeon)."]}